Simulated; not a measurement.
{"formula": "BiPO4", "space_group": "P2_1/c", "property": "elastic stiffness", "method": {"name": "r²SCAN, from the stresses under strains of about 1% with the atoms relaxed, at 0 K", "program": "dft", "known_error": "In our tests of r²SCAN on semiconductors and insulators without moments, the bulk modulus was typically 6% from the measured one (167 crystals), and the shear modulus 4%, mostly too high (57)."}, "notes": ["The constants are the independent ones, in Voigt's notation, with x along a and y in the plane of a and b.", "The first three moduli are a polycrystal's, as Hill's means of Reuss's and Voigt's bounds, and they give the sound speeds and the Debye temperature. The hydrostatic bulk modulus is a single crystal's, in the limit of zero pressure. The minimum conductivity is Cahill's estimate of what vibrations alone would carry in the same solid fully disordered, at high temperature, and isn't the crystal's.", "An elastically stable crystal can still have unstable vibrations.", "The values leave out spin–orbit coupling.", "The remaining notes are on the crystal's structure and ground state.", "With spin–orbit coupling a gap in r²SCAN is usually too narrow, so it needn't be nearer the real one than the gap without."], "structure": {"cell": {"a": 6.486, "b": 6.966, "c": 8.172, "beta": 126.43}, "sites": [["Bi", "4e", 0.1979, 0.1429, 0.2858], ["P", "4e", 0.315, 0.6623, 0.2018], ["O", "4e", 0.1418, 0.6577, 0.6233], ["O", "4e", 0.1814, 0.5067, 0.2393], ["O", "4e", 0.3542, 0.6014, 0.0376], ["O", "4e", 0.4072, 0.2042, 0.1155]], "relaxed_in": "r²SCAN", "starting_structure": "a calculated one from the Materials Project"}, "values": {"bulk_modulus_GPa": 108, "shear_modulus_GPa": 49.1, "young_modulus_GPa": 128, "poisson_ratio": 0.3, "elastically_stable": true, "elastic_constants_GPa": {"C11": 216, "C12": 72.0, "C13": 64.5, "C22": 183, "C23": 79.6, "C33": 165, "C44": 54.5, "C55": 43.1, "C66": 42.4, "C15": -1.5, "C25": -20.3, "C35": -15.7, "C46": -13.0}, "density_g_per_cm3": 6.8, "hydrostatic_bulk_modulus_GPa": 106, "bulk_modulus_bounds_GPa": [106, 111], "shear_modulus_bounds_GPa": [46.9, 51.2], "universal_anisotropy_index": 0.51, "bulk_over_shear_modulus": 2.21, "young_moduli_along_x_y_z_GPa": [178, 131, 123], "linear_compressibilities_along_x_y_z_per_TPa": [2.44, 3.16, 3.85], "longitudinal_sound_speed_km_per_s": 5.06, "transverse_sound_speed_km_per_s": 2.69, "mean_sound_speed_km_per_s": 3.0, "debye_temperature_K": 386, "minimum_lattice_thermal_conductivity_W_per_m_K": 1.1}, "measured": ["The measured bulk modulus is 101 GPa, at room temperature, by x-ray diffraction under pressure, on a powder (Errandonea et al., arXiv:1503.00316, 2015).", "A bulk modulus that is fitted to volumes under pressure depends on how fast the fit lets it rise with pressure, and can be off by several per cent. At room temperature it also tends to lie below its value at 0 K.", "Measured: bulk modulus 117 GPa (high-pressure powder X-ray diffraction).", "Measured: bulk modulus 101 GPa (monazite-type monoclinic (phase II), 300 K, high-pressure powder XRD).", "Measured on BiPO4 (P21/m): density 6.323 g/cm³."], "ground_state": {"method": "r²SCAN", "program": "dft", "energy_above_hull_meV_per_atom": 0, "magnetic_order": "none"}, "notes_on_the_results": {"notes": ["The remaining notes are on the crystal's structure and ground state.", "Without spin–orbit coupling, a wide gap in r²SCAN of an oxide of Bi is typically within about 10% of the measured edge of absorption."]}, "run_times": {"this_property": ["r²SCAN relaxation in a fixed cell for the elastic constants, 9 runs (24 atoms, 72 k-points): from 11 s (3 steps) to 37 s (7 steps) on 16 vCPUs (AMD EPYC), summing to 3.7 min."]}}